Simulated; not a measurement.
{"formula": "Mg2(SO3)(SO4)", "space_group": "P-1", "property": "relaxed structure and formation energy", "method": {"name": "r²SCAN", "program": "dft", "known_error": "On oxides and halides in our tests, it missed measured formation enthalpies by 0.07 eV per atom and volumes by 1% on average. Its competing phases and elements may have used one too. Put on one zero, their energies agreed within 0.13 meV per atom in nine of ten, but about one magnetic run in fifty ended in another state."}, "notes": ["A learned potential took the relaxation's first steps, and DFT finished it. No distortion of lower symmetry was looked for, except any that an order of spins or orbitals brings, so the crystal may be unstable against one.", "The hull is built from a list of measured and predicted phases of these elements, in the same method. Most of those were relaxed by a learned potential and then loosely by DFT, which in a few left the potential's cell as it was.", "A label such as Mg1 counts that element's sites, in the structure's order.", "The formation energy is relative to hcp Mg, orthorhombic S₈ and O₂ molecules.", "Our list of phases has no other structure of this formula, so none was compared.", "The gap in r²SCAN is typically 20 to 30% too narrow, by our tests."], "values": {"formation_energy_eV_per_atom": -2.006, "energy_above_hull_meV_per_atom": 104, "cohesive_energy_eV_per_atom": 4.66, "band_gap_eV": 5.57, "gap_is_direct": false, "least_direct_gap_eV": 5.71, "density_g_per_cm3": 2.64, "volume_Å3_per_atom": 12.85, "magnetic_order": "none", "dimensions_of_bonding": 3, "is_polar": false, "nearest_neighbours_Å": {"S–O": 1.45, "Mg–O": 1.96}, "neighbours": {"Mg1": "5 O at 1.96 to 2.09 Å [distorted MgO₅ trigonal bipyramid]", "Mg2": "6 O at 2.03 to 2.21 Å", "S1": "4 O at 1.45 to 1.51 Å", "S2": "3 O (1 at 1.51, 1 at 1.56 and 1 at 1.57 Å)", "O1, O2, O4 and O7": "1 S at 1.50 to 1.57 Å and 2 Mg at 2.00 to 2.18 Å", "O3 and O5": "1 S at 1.45 to 1.46 Å and 1 Mg at 2.04 to 2.21 Å", "O6": "1 S at 1.51 Å and 1 Mg at 1.96 Å"}, "shortest_distances_of_other_pairs_Å": {"Mg–Mg": 3.11}, "lowest_mixture_of_other_formulas": [{"formula": "MgSO4", "space_group": "Cmcm", "share_of_atoms": 0.909, "formation_energy_eV_per_atom": -2.123, "structure_is_from": "the Materials Project"}, {"formula": "MgO", "space_group": "Fm-3m", "share_of_atoms": 0.061, "formation_energy_eV_per_atom": -2.973, "structure_is_from": "the Materials Project"}, {"formula": "S", "share_of_atoms": 0.03}], "energy_above_that_mixture_meV_per_atom": 104}, "structure": {"cell": {"a": 5.716, "b": 5.806, "c": 9.265, "alpha": 71.92, "beta": 75.38, "gamma": 85.49}, "sites": [["Mg", "2i", 0.0934, 0.225, 0.0274], ["Mg", "2i", 0.2569, 0.1414, 0.4999], ["S", "2i", 0.0055, 0.5496, 0.6894], ["S", "2i", 0.4729, 0.034, 0.8039], ["O", "2i", 0.036, 0.5242, 0.8509], ["O", "2i", 0.0678, 0.8051, 0.5897], ["O", "2i", 0.1693, 0.376, 0.6302], ["O", "2i", 0.2054, 0.9779, 0.902], ["O", "2i", 0.2446, 0.4818, 0.3096], ["O", "2i", 0.3783, 0.1673, 0.1156], ["O", "2i", 0.4742, 0.9777, 0.6498]], "relaxed_in": "r²SCAN", "before_relaxation": {"source": "a calculated one from the Alexandria database", "space_group": "P-1", "cell": {"a": 5.781, "b": 5.875, "c": 9.356, "alpha": 71.85, "beta": 75.38, "gamma": 85.34}, "sites": [["Mg", "2i", 0.0929, 0.2242, 0.0283], ["Mg", "2i", 0.2573, 0.1431, 0.5001], ["S", "2i", 0.0085, 0.5494, 0.6894], ["S", "2i", 0.473, 0.0322, 0.8038], ["O", "2i", 0.0384, 0.5246, 0.8507], ["O", "2i", 0.0636, 0.8059, 0.591], ["O", "2i", 0.1771, 0.3815, 0.6291], ["O", "2i", 0.2053, 0.9792, 0.9016], ["O", "2i", 0.2393, 0.4881, 0.309], ["O", "2i", 0.3798, 0.1685, 0.1152], ["O", "2i", 0.4734, 0.9748, 0.6501]]}}, "notes_on_the_results": {"notes": ["Through its 5 O, Mg1 shares edges with 2 Mg, and corners with 5 S. Through its 6 O, Mg2 shares edges with 2 Mg and 1 S, and corners with 4 S. Through its 4 O, S1 shares an edge with 1 Mg, and corners with 4 Mg. Through its 3 O, S2 shares corners with 5 Mg.", "No moments survive from a start with parallel spins.", "The band gap is indirect, from a point near k = (−0.03, 0.53, 0.31) to Γ. The least direct gap lies at Γ. Here k is in the reciprocal axes of the conventional cell."]}, "run_times": {"relaxation_and_ground_state": ["The learned potential PET-MAD, first guess at the structure, which DFT may not use (22 atoms): 27 s on 4 vCPUs (AMD EPYC).", "r²SCAN single point, 2 runs (22 atoms): 12 s (40 k-points, spin-polarised) and 14 s (168 k-points) on 16 vCPUs (AMD EPYC).", "r²SCAN relaxation (22 atoms, 40 k-points, 7 steps): 16 s on 16 vCPUs (AMD EPYC).", "r²SCAN single point with band energies, 3 runs (22 atoms, 40 k-points): from 7 s (bands at 26 k-points) to 16 s (bands at 186 k-points) on 16 vCPUs, summing to 30 s.", "Together these used 21 vCPU-minutes."]}}